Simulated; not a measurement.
{"formula": "Rb2MnO4", "space_group": "Pnma", "property": "Bader charges", "method": {"name": "r²SCAN+U (U = 1.7 eV on Mn), with Bader's analysis of the density", "program": "our DFT code", "known_error": "In our tests on over 100 crystals, our DFT code's and VASP's mean charges of an element differed by 0.01 e in the median, and by about 0.3 e at most, in perchlorates, where our DFT code's match a calculation with all the electrons."}, "notes": ["A Bader charge is not an oxidation state: in a salt it's usually smaller, and in an alloy it also counts how the atoms share the space.", "Our own script averages the atoms' charges, and gives any maximum of the density on a bond between two like atoms of a non-metal or metalloid to those atoms.", "The remaining notes are on the crystal's structure and ground state.", "In our tests on oxides, the gap in r²SCAN with a U missed measured ones by 0.5 eV on average, and was about as often too wide as too narrow.", "r²SCAN+U can choose the wrong magnetic order, or give one to a crystal that really has none."], "caution": "The crystal's structure or ground state is in some doubt; see the notes after the results.", "structure": {"cell": {"a": 7.993, "b": 6.024, "c": 10.67}, "sites": [["Rb", "4c", 0.0163, 0.25, 0.1951], ["Rb", "4c", 0.3338, 0.25, 0.9094], ["Mn", "4c", 0.2661, 0.25, 0.579], ["O", "4c", 0.2066, 0.25, 0.4314], ["O", "4c", 0.4705, 0.25, 0.5848], ["O", "8d", 0.1901, 0.0294, 0.6487]], "relaxed_in": "r²SCAN+U (U = 1.7 eV on Mn)", "starting_structure": "a calculated one from the Materials Project"}, "values": {"mean_charges_e": {"Rb": 0.89, "Mn": 1.99, "O": -0.94}, "mean_basin_volumes_Å3": {"Rb": 25.2, "Mn": 7.3, "O": 17.7}}, "ground_state": {"method": "r²SCAN+U", "program": "our DFT code", "energy_above_hull_meV_per_atom": 0, "magnetic_order": "ferromagnetic", "kind_of_order_is_decided_in_this_method": false}, "notes_on_the_results": {"notes": ["The remaining notes are on the crystal's structure and ground state.", "The magnetic order is undecided, since the lowest states are too close to rank with confidence.", "The gap depends on the order: in r²SCAN+U and on the same k-points, another state, with opposed spins and no net moment, has a gap that is 0.27 eV wider."]}, "run_times": {"this_property": ["Our DFT code, r²SCAN+U single point with Bader charges (28 atoms, 96 k-points, spin-polarised): 62 s on 16 vCPUs (AMD EPYC)."]}}